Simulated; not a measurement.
{"formula": "TlHgCl3", "space_group": "Pnma", "property": "an insulator's quasiparticle gap, as photoemission measures it", "method": {"name": "a repeat of G₀W₀, starting from the crystal as relaxed in r²SCAN+rVV10", "program": "VASP 6.6.1", "settings": {"start": "r²SCAN"}, "as_run": ["G₀W₀ was repeated only on a coarser k-mesh and with the smaller bases, with no estimate of the repeat's own error. The corrections for finer meshes and for the largest basis are our DFT code's in both results, and are unchecked."], "by_quantity": ["band gap, least direct gap: G₀W₀ from r²SCAN"], "the_first_calculation_in_general": "One step of many-body perturbation theory corrects a starting functional's band edges for screened exchange and correlation. Excitons, phonons and spin–orbit coupling, which usually lower absorption edges, are left out. Started from r²SCAN it averaged 0.1 eV above 24 simple solids' measured gaps, and started from HSE06 0.3, scattering by 0.2. From r²SCAN, shallow filled d levels left gaps too narrow, by 1.4 eV in CuCl and 0.5 in ZnO, probably partly because our basis is incomplete. Our DFT code calculates the quasiparticle levels. Our own scripts extrapolate them in plane waves and k-points, interpolate the corrections onto the crystal's denser bands, and for heavy atoms may estimate spin–orbit coupling from its effect in r²SCAN."}, "caution": "Some of these results are doubtful; see the notes after them.", "structure": {"cell": {"a": 8.911, "b": 4.275, "c": 14.072}, "sites": [["Tl", "4c", 0.0601, 0.25, 0.1704], ["Hg", "4c", 0.3268, 0.25, 0.95], ["Cl", "4c", 0.2201, 0.25, 0.7909], ["Cl", "4c", 0.3441, 0.25, 0.5134], ["Cl", "4c", 0.4594, 0.25, 0.1044]], "relaxed_in": "r²SCAN+rVV10", "starting_structure": "a calculated one from the Materials Project"}, "values": {"band_gap_by_G₀W₀_from_r²SCAN_in_eV": 4.37, "least_direct_gap_by_G₀W₀_from_r²SCAN_in_eV": 4.37, "excess_of_the_least_direct_gap_over_the_band_gap_by_G₀W₀_from_r²SCAN_in_eV": 0}, "notes_on_the_results": {"notes": ["VASP repeated G₀W₀ from r²SCAN on the ground state's structure, with its own PAW files, on 2 k-points. A band edge lies off that mesh, so the two codes are taken to differ there as they do on it. VASP also repeated the runs that extrapolate the basis, up to a cutoff of 165 eV in the screening, on a coarse mesh. The corrections for finer meshes and higher cutoffs are our DFT code's.", "Band gap by G₀W₀: 4.37 eV with VASP's runs in place of those of our DFT code, against 4.34 from our DFT code alone.", "G₀W₀ was repeated only on a coarser k-mesh and with the smaller bases, with no estimate of the repeat's own error. The corrections for finer meshes and for the largest basis are our DFT code's in both results, and are unchecked."]}, "run_times": {"this_calculation": ["VASP, G₀W₀@r²SCAN quasiparticle energies with their ground state (20 atoms, 2 k-points, 1,344 bands, 100 eV screening cutoff): 23 min on 16 vCPUs (AMD EPYC).", "VASP, G₀W₀@r²SCAN quasiparticle energies with their ground state, 2 runs (20 atoms, 2 k-points): 15 min (1,440 bands, 105 eV screening cutoff) and 42 min (2,700 bands, 165 eV screening cutoff) on 60 vCPUs (AMD EPYC).", "Together these used 64 vCPU-hours."]}}